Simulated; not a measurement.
{"material": "amorphous SiO₂/largely crystalline HfO₂ with an oxide layer of 75% Sr and 25% Sn", "family": "dipole layers between amorphous silica and largely crystalline hafnia", "design": {"dopant": "Sr", "codopant": "Sn", "share": 25}, "added_cations_1e14_per_cm2": {"Sn": 1.81, "Sr": 5.44}, "method": "Learned potentials made this structure. NEP89 quenched the two films, and PET-MAD relaxed them, and then, with every mass set to 25 u, melted the middle of the stack at 5000 K, held it at 3200 K for 4.5 ps, cooled it to 1400 K in 9 ps and then to 100 K, and relaxed it. r²SCAN at 500 eV (PAW, Γ point, dipole correction) then relaxed it for up to 12 steps, towards 0.12 eV/Å. Atoms tagged 0 stayed where the potentials put them, and those tagged 2 moved as one body. The undoped stacks' and crystalline oxides' values were calculated beforehand in the DFT code, with the same PAW files. A threshold shift is the vacuum step of a blank, which is the same stack with a layer of HfO₂, less this stack's.", "check_against_measurements": "This method missed its check: for six elements, differences between mean shifts were 0.32 V off, where 0.25 was allowed and predicting no change gives 0.44. That supports a large change's direction, and not its size. The other quantities are unchecked. No measured shift was compared for Sn. Measured with Sr alone, in other stacks: the most negative of five caps of unknown dose (Kirsch et al., Applied Physics Letters, 2008), whose shifts were 0.25 to 0.6 V in size (Sivasubramani et al., VLSI Symposium 2007).", "limits": "There is no silicon channel, gate metal or fixed charge, and the layer was put at the interface by hand. The potentials have no explicit long-range electrostatics. PET-MAD's energies favour large dipoles more than r²SCAN's do, so it probably exaggerates differences between layers. The slab's free faces can set its gap. The melt's height is fixed by an assumed volume for each oxide, which the added thickness mostly repeats.", "note": "This is one small glass. Its step scatters from glass to glass by 0.6 to 1.2 V, depending on the layer, so only the mean of many is a prediction. A state's shares are as the DFT code divides it among the atoms, and another division would give other shares.", "zero_of_the_shifts": "The blank only adds HfO₂ to HfO₂, which should shift nothing, yet its vacuum step lies 0.26 ± 0.05 V from that of the stack with no layer, for an unknown cause. So the zero of these shifts is unsure by about that much, and those from the blank were mostly more negative than the measured ones.", "threshold_shift_of_all_cells_V": {"mean": -0.89, "standard_error": 0.088, "cells": 121, "mean_from_the_stack_with_no_layer": -0.623}, "r2SCAN": {"vacuum_step_hafnia_less_silica_eV": -1.103, "slab_gap_eV": 3.256, "highest_filled_state_shares": {"O": 0.95, "Si": 0.0, "Hf": 0.05, "Sr": 0.0, "Sn": 0.0}, "lowest_empty_state_shares": {"O": 0.55, "Si": 0.02, "Hf": 0.05, "Sr": 0.04, "Sn": 0.34}, "threshold_shift_V": -1.282, "largest_force_left_eV_per_angstrom": 0.073, "dopants": {"Sn": {"effective_coordination_number": 4.78, "oxygen_bond_angstrom": 2.004, "share_of_its_oxygens_on_Si": 0.6, "share_of_its_oxygens_on_Hf": 0.3}, "Sr": {"effective_coordination_number": 6.01, "oxygen_bond_angstrom": 2.588, "share_of_its_oxygens_on_Si": 0.41, "share_of_its_oxygens_on_Hf": 0.69}}, "Si_O_Si_bridges": 41, "oxygens_on_one_Si": 14, "O_O_bonds": 0}, "structure_from_the_learned_potentials": {"cell_angstrom": [10.5, 10.5, 29.0], "elements": "O Si Si Si O O O Si O O O Si Si O Si O Si Si Si O Si O O Si O O O Si Si O O O O O Si O O Si O O Si O O O O Si O O Si O O O O Si O Si O O O Si Si O O Si O O O O O O O O Hf O O Hf O O O O Hf O O Hf Hf O Hf O O O Hf O Hf O O O O O Hf O Hf O O O Hf O O Hf O O Hf Hf O O Hf O O O O Hf Hf O O O O Hf O Hf O O Hf O O O Hf O O O Hf O Hf O O Hf O O O Sr Sr O O Sr Sr O O Sr O Sn O O Sr Sn", "tags": "111000111110010001101110010110011100010110000011001010110000011100100001212122111212211222111112212121112212111121222211221111222212112222221121111111111111111111", "positions_angstrom": [[5.34, 2.656, 12.167], [4.453, 2.199, 10.89], [6.375, 7.428, 9.116], [1.159, 3.825, 5.945], [6.919, 7.622, 5.961], [6.469, 1.469, 6.182], [10.475, 4.328, 10.009], [10.24, 4.755, 11.587], [4.022, 10.468, 18.261], [7.72, 10.148, 10.759], [0.668, 6.469, 14.883], [8.874, 3.632, 6.271], [10.361, 4.846, 8.446], [8.444, 10.273, 13.18], [3.841, 4.795, 5.749], [1.033, 4.197, 7.532], [7.846, 0.888, 6.86], [8.156, 0.992, 9.971], [2.426, 0.154, 11.7], [4.77, 3.497, 5.35], [7.752, 6.457, 11.605], [9.767, 1.048, 9.878], [1.977, 2.904, 17.637], [8.081, 8.376, 6.845], [1.217, 0.791, 8.182], [9.378, 3.614, 12.359], [1.856, 8.238, 7.363], [1.562, 5.368, 14.111], [0.398, 0.037, 9.355], [8.982, 2.022, 6.564], [10.392, 9.069, 8.815], [7.031, 6.403, 10.151], [5.469, 8.526, 9.902], [7.606, 7.918, 12.262], [2.26, 1.358, 7.079], [3.602, 4.779, 7.348], [3.718, 9.927, 8.572], [1.798, 10.339, 14.89], [2.317, 4.683, 5.157], [7.581, 2.358, 10.59], [7.339, 9.527, 12.192], [7.567, 8.204, 8.404], [1.594, 2.268, 5.93], [10.159, 4.002, 5.319], [4.715, 6.122, 5.427], [6.066, 3.047, 6.233], [5.091, 0.868, 10.148], [2.104, 10.453, 13.257], [0.318, 7.854, 7.838], [0.245, 6.421, 8.612], [1.22, 10.294, 10.724], [8.157, 9.908, 6.304], [3.008, 1.654, 11.456], [4.162, 3.597, 8.291], [1.449, 3.908, 14.994], [4.529, 9.844, 9.973], [7.372, 3.883, 5.709], [3.384, 2.216, 7.892], [7.768, 0.681, 8.445], [3.17, 9.232, 7.196], [5.41, 7.195, 6.437], [4.207, 3.513, 9.917], [9.332, 6.11, 11.518], [1.137, 3.925, 16.655], [5.585, 6.609, 7.952], [2.811, 0.039, 6.303], [3.549, 9.536, 11.262], [9.612, 7.793, 6.718], [8.996, 4.578, 7.593], [4.389, 8.449, 6.505], [5.712, 3.369, 7.805], [1.066, 5.034, 12.557], [4.166, 10.451, 23.415], [0.724, 7.844, 17.484], [5.639, 10.452, 22.03], [2.52, 10.415, 19.687], [2.874, 8.709, 23.787], [8.159, 6.95, 21.835], [8.908, 8.752, 16.699], [6.953, 5.135, 20.225], [2.365, 7.14, 16.354], [8.162, 3.451, 21.836], [6.911, 8.76, 20.301], [4.167, 3.452, 23.417], [6.751, 5.204, 22.321], [8.133, 1.058, 15.731], [3.717, 1.677, 17.266], [5.634, 6.953, 22.027], [0.068, 1.701, 23.838], [0.067, 8.703, 23.84], [7.391, 1.331, 17.516], [9.092, 0.886, 18.453], [5.769, 3.509, 19.488], [2.789, 0.946, 15.59], [1.416, 5.088, 20.14], [2.913, 10.453, 21.829], [5.314, 8.7, 23.843], [9.511, 8.289, 19.496], [9.419, 3.451, 23.418], [5.511, 1.75, 16.483], [1.5, 5.206, 22.316], [7.212, 3.298, 18.052], [6.596, 9.977, 17.926], [1.604, 1.817, 20.208], [1.504, 1.704, 22.314], [0.383, 6.955, 22.025], [4.107, 1.996, 19.623], [6.754, 1.702, 22.323], [6.0, 7.103, 18.702], [1.491, 8.698, 20.2], [5.68, 10.247, 19.683], [0.799, 6.937, 19.285], [5.639, 3.453, 22.03], [9.459, 5.862, 19.014], [1.503, 8.704, 22.313], [0.388, 10.454, 22.024], [0.065, 5.203, 23.84], [5.312, 5.203, 23.843], [4.413, 3.687, 17.901], [2.758, 3.56, 19.604], [9.416, 6.952, 23.417], [8.165, 10.446, 21.837], [7.128, 6.413, 16.249], [0.185, 0.071, 15.118], [4.208, 8.975, 20.22], [10.07, 9.648, 18.157], [2.911, 3.454, 21.833], [9.421, 10.45, 23.416], [8.125, 5.204, 23.791], [8.128, 1.704, 23.792], [6.21, 8.03, 16.763], [2.871, 5.208, 23.786], [6.598, 1.617, 20.05], [7.252, 3.051, 14.175], [6.752, 8.702, 22.32], [2.907, 6.962, 21.831], [0.386, 3.454, 22.025], [2.875, 1.705, 23.786], [4.164, 6.954, 23.416], [5.315, 1.702, 23.843], [4.307, 6.971, 19.855], [4.271, 4.916, 20.11], [8.125, 8.702, 23.793], [7.885, 6.96, 19.755], [5.833, 9.8, 12.615], [2.9, 7.034, 18.534], [3.045, 5.982, 14.399], [4.368, 8.088, 13.669], [5.924, 4.383, 15.982], [4.414, 7.486, 16.198], [1.333, 10.496, 18.131], [5.817, 1.063, 14.223], [9.514, 3.307, 19.493], [2.316, 8.847, 15.24], [6.932, 5.356, 12.457], [9.714, 2.478, 14.553], [1.532, 5.39, 17.201], [8.647, 9.761, 15.06], [10.059, 3.649, 16.767], [6.657, 9.159, 15.152], [9.457, 6.189, 16.506], [7.279, 3.409, 12.248]]}, "structure_after_r2SCAN": {"cell_angstrom": [10.5, 10.5, 29.0], "elements": "O Si Si Si O O O Si O O O Si Si O Si O Si Si Si O Si O O Si O O O Si Si O O O O O Si O O Si O O Si O O O O Si O O Si O O O O Si O Si O O O Si Si O O Si O O O O O O O O Hf O O Hf O O O O Hf O O Hf Hf O Hf O O O Hf O Hf O O O O O Hf O Hf O O O Hf O O Hf O O Hf Hf O O Hf O O O O Hf Hf O O O O Hf O Hf O O Hf O O O Hf O O O Hf O Hf O O Hf O O O Sr Sr O O Sr Sr O O Sr O Sn O O Sr Sn", "tags": "111000111110010001101110010110011100010110000011001010110000011100100001212122111212211222111112212121112212111121222211221111222212112222221121111111111111111111", "positions_angstrom": [[5.303, 2.636, 12.162], [4.417, 2.179, 10.887], [6.378, 7.42, 9.113], [1.159, 3.825, 5.945], [6.919, 7.622, 5.961], [6.469, 1.469, 6.182], [10.449, 4.249, 9.962], [10.223, 4.622, 11.544], [3.961, 10.097, 18.086], [7.766, 10.074, 10.691], [0.655, 6.22, 14.708], [8.874, 3.632, 6.271], [10.361, 4.846, 8.446], [8.406, 10.205, 13.131], [3.841, 4.795, 5.749], [1.033, 4.197, 7.532], [7.846, 0.888, 6.86], [8.162, 0.963, 9.965], [2.388, 0.11, 11.68], [4.77, 3.497, 5.35], [7.776, 6.383, 11.577], [9.769, 1.062, 9.874], [1.922, 2.637, 17.484], [8.081, 8.376, 6.845], [1.217, 0.791, 8.182], [9.338, 3.514, 12.332], [1.856, 8.238, 7.363], [1.564, 5.1, 13.992], [0.386, 0.039, 9.338], [8.982, 2.022, 6.564], [10.392, 9.069, 8.815], [7.028, 6.376, 10.138], [5.46, 8.506, 9.891], [7.69, 7.848, 12.233], [2.26, 1.358, 7.079], [3.602, 4.779, 7.348], [3.718, 9.927, 8.572], [1.717, 10.066, 14.8], [2.317, 4.683, 5.157], [7.543, 2.294, 10.602], [7.357, 9.443, 12.105], [7.567, 8.204, 8.404], [1.594, 2.268, 5.93], [10.159, 4.002, 5.319], [4.715, 6.122, 5.427], [6.066, 3.047, 6.233], [5.073, 0.858, 10.148], [1.928, 10.386, 13.189], [0.318, 7.854, 7.838], [0.245, 6.421, 8.612], [1.208, 10.264, 10.682], [8.157, 9.908, 6.304], [2.984, 1.614, 11.466], [4.162, 3.597, 8.291], [1.41, 3.64, 14.852], [4.521, 9.827, 9.982], [7.372, 3.883, 5.709], [3.384, 2.216, 7.892], [7.768, 0.681, 8.445], [3.17, 9.232, 7.196], [5.41, 7.195, 6.437], [4.182, 3.504, 9.919], [9.343, 5.998, 11.497], [1.073, 3.647, 16.509], [5.585, 6.609, 7.952], [2.811, 0.039, 6.303], [3.528, 9.513, 11.253], [9.612, 7.793, 6.718], [8.996, 4.578, 7.593], [4.389, 8.449, 6.505], [5.712, 3.369, 7.805], [1.099, 4.816, 12.428], [4.096, 10.082, 23.227], [0.677, 7.565, 17.284], [5.569, 10.083, 21.842], [2.458, 10.05, 19.509], [2.804, 8.34, 23.6], [8.089, 6.581, 21.648], [8.791, 8.412, 16.546], [6.884, 4.794, 20.048], [2.338, 6.875, 16.17], [8.092, 3.082, 21.649], [6.831, 8.387, 20.116], [4.096, 3.083, 23.23], [6.68, 4.835, 22.134], [8.037, 0.773, 15.636], [3.66, 1.349, 17.159], [5.564, 6.584, 21.84], [-0.003, 1.332, 23.65], [-0.003, 8.334, 23.653], [7.325, 1.023, 17.441], [9.055, 0.557, 18.29], [5.716, 3.174, 19.359], [2.686, 0.668, 15.515], [1.341, 4.725, 19.948], [2.843, 10.084, 21.642], [5.244, 8.331, 23.656], [9.441, 7.933, 19.289], [9.348, 3.082, 23.231], [5.446, 1.433, 16.39], [1.43, 4.837, 22.128], [7.154, 2.996, 17.923], [6.54, 9.642, 17.766], [1.535, 1.464, 20.032], [1.434, 1.334, 22.127], [0.312, 6.586, 21.838], [4.024, 1.608, 19.444], [6.684, 1.333, 22.136], [5.927, 6.747, 18.513], [1.419, 8.324, 20.004], [5.598, 9.88, 19.512], [0.739, 6.576, 19.052], [5.568, 3.084, 21.843], [9.397, 5.521, 18.799], [1.433, 8.335, 22.126], [0.317, 10.084, 21.837], [-0.005, 4.834, 23.653], [5.242, 4.834, 23.656], [4.347, 3.363, 17.809], [2.698, 3.216, 19.46], [9.346, 6.583, 23.23], [8.094, 10.077, 21.65], [7.072, 6.126, 16.072], [0.103, -0.289, 15.108], [4.134, 8.601, 20.049], [10.019, 9.308, 17.974], [2.841, 3.085, 21.646], [9.351, 10.08, 23.229], [8.055, 4.835, 23.604], [8.057, 1.335, 23.605], [6.179, 7.744, 16.619], [2.801, 4.839, 23.599], [6.526, 1.249, 19.83], [7.24, 2.879, 14.138], [6.682, 8.333, 22.133], [2.837, 6.592, 21.644], [0.316, 3.085, 21.838], [2.805, 1.336, 23.599], [4.093, 6.585, 23.228], [5.245, 1.333, 23.656], [4.24, 6.61, 19.689], [4.208, 4.572, 19.988], [8.055, 8.332, 23.606], [7.822, 6.607, 19.568], [5.831, 9.672, 12.47], [2.866, 6.683, 18.332], [3.047, 5.689, 14.332], [4.479, 7.846, 13.571], [5.876, 4.105, 15.927], [4.387, 7.252, 16.031], [1.276, 10.172, 17.97], [5.807, 0.878, 14.123], [9.525, 2.988, 19.305], [2.308, 8.577, 15.021], [6.933, 5.302, 12.436], [9.678, 2.134, 14.419], [1.401, 5.132, 17.047], [8.559, 9.494, 14.955], [10.0, 3.33, 16.588], [6.582, 8.862, 14.96], [9.401, 5.888, 16.284], [7.244, 3.347, 12.25]]}, "run_times": ["melt and quench of 2 cells with the learned potential PET-MAD, 64 runs (162 atoms): 2,131 to 4,715 s each on 4 vCPUs (AMD EPYC, Intel Xeon).", "r²SCAN relaxation, 127 runs (162 atoms): 116 to 2,075 s each on 16 vCPUs (AMD EPYC, Intel Xeon).", "HSE06 single point, 3 runs (162 atoms): 518 to 958 s each on 16 vCPUs (AMD EPYC)."]}